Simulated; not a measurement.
{"formula": "CsSrCrF6", "space_group": "Imma", "property": "relaxed structure and formation energy", "method": {"name": "r²SCAN+U (U = 1 eV on Cr)", "program": "dft", "known_error": "On oxides and halides with a U in our tests, it missed measured formation enthalpies by 0.03 eV per atom and volumes by 1% on average. Its competing phases and elements may have used any of our builds. Put on one zero, their energies agreed within 0.13 meV per atom in nine of ten, but about one magnetic run in fifty ended in another state."}, "notes": ["A learned potential took the relaxation's first steps, and DFT finished it. No distortion of lower symmetry was looked for, except any that an order of spins or orbitals brings, so the crystal may be unstable against one.", "The hull is built from a list of measured and predicted phases of these elements, in the same method. Most of those were relaxed by a learned potential and then loosely by DFT, which in a few left the potential's cell as it was.", "The energies of the metals with a U, and of O₂, F₂ and Cl₂, each have a shift that is fitted to measured formation enthalpies.", "In our tests on fluorides of Cr and Co, the method favoured the metal's higher valence by about 0.2 eV per metal atom, which bears on the energy above the hull.", "A label such as F1 counts that element's sites, in the structure's order.", "The formation energy is relative to bcc Cs, fcc Sr (ferromagnetic in r²SCAN, unlike the real metal; the moments lower that metal by about 8 meV per Sr atom), Cr's fitted energy and F₂'s fitted energy.", "Our list of phases has no other structure of this formula, so none was compared.", "In our tests on five chlorides and bromides, the gap in r²SCAN with a U was up to 1.5 eV too narrow. We have tested no fluoride, whose gap may be several eV too narrow.", "r²SCAN+U can choose the wrong magnetic order, or give one to a crystal that really has none."], "values": {"formation_energy_eV_per_atom": -3.479, "energy_above_hull_meV_per_atom": 18, "band_gap_eV": 3.45, "gap_is_direct": true, "least_direct_gap_eV": 3.45, "density_g_per_cm3": 4.08, "volume_Å3_per_atom": 17.46, "magnetic_order": "antiferromagnetic", "kind_of_order_is_decided_in_this_method": true, "net_moment_μB_per_formula_unit": 0.0, "dimensions_of_bonding": 3, "is_polar": false, "nearest_neighbours_Å": {"Cr–F": 1.9, "Sr–F": 2.35, "Cs–F": 2.96}, "neighbours": {"Cs": "11 F (9 at 2.96 to 3.20 and 2 at 3.74 Å) [1 more F at 4.15 Å]", "Sr": "8 F (2 at 2.35, 4 at 2.52 and 2 at 2.89 Å)", "Cr": "6 F (4 at 1.90 and 2 at 1.94 Å) [CrF₆ octahedron, angles 85 to 95°]", "F1": "2 Cr at 1.94 Å (148° apart) and 2 Sr at 2.89 Å", "F2": "2 Sr at 2.35 Å (120° apart) and 3 Cs (1 at 2.96 and 2 at 3.74 Å)", "F3": "1 Cr at 1.90 Å, 1 Sr at 2.52 Å and 2 Cs at 3.14 and 3.20 Å"}, "shortest_distances_of_other_pairs_Å": {"Cr–Cr": 3.74, "Sr–Cr": 3.78}, "lowest_mixture_of_other_formulas": [{"formula": "CsCrF4", "space_group": "P-62m", "share_of_atoms": 0.667, "formation_energy_eV_per_atom": -3.119, "structure_is_from": "the Materials Project"}, {"formula": "SrF2", "space_group": "Fm-3m", "share_of_atoms": 0.333, "formation_energy_eV_per_atom": -4.254, "structure_is_from": "the Materials Project"}], "energy_above_that_mixture_meV_per_atom": 18}, "structure": {"cell": {"a": 7.473, "b": 8.133, "c": 10.342}, "sites": [["Cs", "4e", 0, 0.25, 0.6001], ["Sr", "4a", 0, 0, 0], ["Cr", "4c", 0.25, 0.25, 0.25], ["F", "4e", 0, 0.25, 0.1983], ["F", "4e", 0, 0.25, 0.8863], ["F", "16j", 0.2234, 0.0846, 0.3782]], "relaxed_in": "r²SCAN+U (U = 1 eV on Cr)", "before_relaxation": {"source": "a calculated one from the Alexandria database", "space_group": "Imma", "cell": {"a": 7.656, "b": 8.226, "c": 10.545}, "sites": [["Cs", "4e", 0, 0.25, 0.6016], ["Sr", "4a", 0, 0, 0], ["Cr", "4c", 0.25, 0.25, 0.25], ["F", "4e", 0, 0.25, 0.2026], ["F", "4e", 0, 0.25, 0.8872], ["F", "16j", 0.2276, 0.0836, 0.3788]]}}, "notes_on_the_results": {"notes": ["The lowest orders that were compared lie within 1 meV per magnetic atom of each other, so in this method the crystal would order only below about 10 K, if at all, unless other pairs of spins couple more strongly.", "Through its 8 F, Sr shares edges with 2 Sr and 4 Cr. Through its 6 F, Cr shares edges with 4 Sr, and corners with 2 Cr (Cr–F–Cr 148°). That count leaves out Cs.", "Occupations of the d shells' natural orbitals, out of 1 for each spin, with U = 1 eV on Cr: Cr, majority 0.98, 0.97 × 2, 0.26, 0.22 and minority 0.21, 0.18, 0.10, 0.08 × 2.", "The band gap is direct, at Γ. The valence bands are as high at the zone-boundary point k = (0.5, 0, 0.5), to within 0.01 eV. Here k is in the reciprocal axes of the conventional cell."]}, "run_times": {"relaxation_and_ground_state": ["The learned potential PET-OMat, first guess at the structure, which DFT may not use (18 atoms): 10 s on 4 vCPUs (AMD EPYC).", "r²SCAN+U single point, 8 runs: from 12 s (18 atoms, 24 k-points, spin-polarised, light settings) to 34 s (36 atoms, 12 k-points, spin-polarised, light settings) on 4 vCPUs (Intel Xeon), summing to 2.5 min.", "r²SCAN+U single point, 5 runs (spin-polarised): from 7 s (18 atoms, 5×5×5 k-mesh) to 15 s (36 atoms, 16 k-points, light settings) on 16 vCPUs, summing to 59 s.", "r²SCAN+U relaxation (18 atoms, 3×3×3 k-mesh, spin-polarised, 6 steps): 13 s on 16 vCPUs (Intel Xeon).", "r²SCAN+U single point with band energies, 2 runs (18 atoms, 5×5×5 k-mesh, spin-polarised): 15 s (bands at 44 k-points) and 18 s (bands at 79 k-points) on 16 vCPUs (AMD EPYC).", "Together these used 39 vCPU-minutes."]}}